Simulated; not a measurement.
{"material": "amorphous SiO₂/largely crystalline HfO₂ with an oxide layer of Sm, at 3.6×10¹⁴ cations/cm²", "family": "thinner and thicker dipole layers between amorphous silica and largely crystalline hafnia", "design": {"dopant": "Sm", "codopant": null, "share": 50, "cations": 4}, "added_cations_1e14_per_cm2": {"Sm": 3.63}, "method": "Learned potentials made this structure. NEP89 quenched the two films, and PET-MAD relaxed them, and then, with every mass set to 25 u, melted the middle of the stack at 5000 K, held it at 3200 K for 4.5 ps, cooled it to 1400 K in 9 ps and then to 100 K, and relaxed it. r²SCAN in our DFT code at 500 eV (PAW, Γ point, dipole correction) then relaxed it for up to 12 steps, towards 0.12 eV/Å. Atoms tagged 0 stayed where the potentials put them, and those tagged 2 moved as one body. The undoped stacks' and crystalline oxides' values were calculated beforehand in our DFT code, with the same PAW files. A threshold shift is the vacuum step of a blank, which is the same stack with a layer of HfO₂, less this stack's. The learned potential is poor for open 4f shells, so it melted Y in place of Sm, and only the DFT relaxation tells the two apart. There Sm is trivalent, with its 4f electrons held in the core, so their levels are left out of the gap. The blank's layer has as many cations as this one. What HSE06 adds to the blank is taken from a blank with eight. No cell was tested for whether bonds still join the silica to the hafnia.", "check_against_measurements": "At this dose the method failed its check. With La, Al and Y, mean shifts from the blank were 0.165 V off, where predicting no shift gives 0.166, though the three came out in the measured order. From the stack with no layer, which wasn't the check's zero, they were 0.05 V off. The measured values were interpolated or scaled from other doses, and the other elements and quantities are unchecked at this one. No measured shift was compared for Sm.", "limits": "There is no silicon channel, gate metal or fixed charge, and the layer was put at the interface by hand. The potentials have no explicit long-range electrostatics. PET-MAD's energies favour large dipoles more than r²SCAN's do, so it probably exaggerates differences between layers. The slab's free faces can set its gap. The melt's height is fixed by an assumed volume for each oxide, which the added thickness mostly repeats.", "note": "This is one small glass. Its step scatters from glass to glass by 0.6 to 1.2 V, depending on the layer, so only the mean of many is a prediction. A state's shares are as our DFT code divides it among the atoms, and another division would give other shares.", "caution": "Some of these results are doubtful; see the notes after them.", "zero_of_the_shifts": "The blank only adds HfO₂ to HfO₂, which should shift nothing, yet its vacuum step lies 0.21 ± 0.05 V from that of the stack with no layer, for an unknown cause. So the zero of these shifts is unsure by about that much, and those from the blank were mostly more negative than the measured ones.", "threshold_shift_of_all_cells_V": {"mean": -0.344, "standard_error": 0.074, "cells": 128, "mean_from_the_stack_with_no_layer": -0.13}, "r2SCAN": {"vacuum_step_hafnia_less_silica_eV": -1.383, "slab_gap_eV": 3.388, "highest_filled_state_shares": {"O": 0.95, "Si": 0.03, "Hf": 0.01, "Sm": 0.02}, "lowest_empty_state_shares": {"O": 0.43, "Si": 0.01, "Hf": 0.54, "Sm": 0.03}, "threshold_shift_V": 0.154, "largest_force_left_eV_per_angstrom": 0.101, "dopants": {"Sm": {"effective_coordination_number": 5.23, "oxygen_bond_angstrom": 2.344, "share_of_its_oxygens_on_Si": 0.79, "share_of_its_oxygens_on_Hf": 0.53}}, "Si_O_Si_bridges": 40, "oxygens_on_one_Si": 17, "O_O_bonds": 0}, "structure_from_the_learned_potentials": {"cell_angstrom": [10.5, 10.5, 28.0], "elements": "O Si Si O O O Si O O O O Si O Si Si O Si Si O O O Si Si O O O O O O O O O Si O O O Si Si O O O Si O O O O Si O Si O Si O O O O Si O O Si Si O O Si Si O O Si O Si O O O Hf O O Hf O O Hf O O O Hf Hf Hf O O Hf O O Hf O O Hf O O O Hf O O O O O O Hf Hf O O O O O O O O O O O Hf Hf O O O O O O Hf Hf O O Hf O O Hf Hf Hf O O O O Hf O Hf Hf Hf O O Sm Sm O O Sm O Sm O", "tags": "1101111001111010111110111011011110010100000000110000011001111100100100001221221122211221221112221111111221112112122212211121221222112222211112211111111111", "positions_angstrom": [[0.692, 1.115, 14.736], [2.31, 8.47, 9.308], [0.545, 3.571, 8.846], [3.446, 0.946, 14.608], [1.948, 3.666, 10.179], [8.27, 4.687, 11.865], [4.539, 0.307, 9.349], [4.433, 6.752, 5.259], [5.133, 9.379, 5.755], [0.47, 8.381, 13.205], [4.806, 5.459, 9.533], [9.288, 5.452, 10.815], [8.322, 8.069, 13.323], [8.955, 9.348, 6.895], [7.639, 9.602, 13.38], [5.259, 4.156, 5.315], [9.138, 5.277, 15.363], [9.736, 7.322, 13.171], [7.637, 5.272, 14.819], [5.803, 0.502, 10.379], [9.387, 1.441, 16.893], [8.358, 6.497, 8.149], [3.129, 3.609, 14.208], [7.18, 2.267, 11.974], [9.238, 5.943, 16.885], [4.256, 7.725, 7.696], [8.651, 6.512, 9.742], [10.123, 4.463, 9.903], [6.817, 6.023, 8.073], [8.455, 0.163, 14.222], [10.096, 6.373, 14.493], [10.063, 6.416, 11.871], [7.242, 0.905, 10.964], [9.848, 2.943, 7.872], [9.446, 10.3, 8.109], [2.918, 2.986, 12.717], [4.066, 5.213, 5.693], [1.982, 0.272, 14.298], [5.896, 3.523, 7.725], [5.955, 1.586, 5.8], [10.474, 4.151, 5.582], [6.244, 3.152, 6.179], [1.408, 8.662, 7.932], [2.59, 8.597, 5.692], [10.284, 9.016, 5.97], [8.441, 7.936, 7.469], [6.878, 3.867, 11.616], [0.626, 1.902, 9.248], [6.064, 0.06, 6.413], [7.864, 3.404, 5.993], [1.165, 8.214, 6.399], [2.559, 4.74, 5.245], [1.379, 4.453, 7.748], [8.397, 1.267, 9.888], [3.444, 1.371, 9.83], [1.242, 4.994, 6.197], [0.971, 6.608, 6.228], [2.664, 6.816, 9.415], [1.767, 8.77, 12.239], [9.873, 0.718, 9.412], [7.68, 10.127, 11.836], [6.812, 3.955, 9.992], [9.262, 3.897, 6.657], [3.867, 6.323, 8.486], [3.64, 9.391, 9.458], [5.434, 0.229, 7.913], [4.122, 8.143, 6.098], [0.216, 0.134, 10.633], [6.134, 4.733, 8.786], [9.126, 5.378, 7.299], [7.634, 10.082, 6.256], [3.843, 5.244, 7.292], [3.837, 2.151, 16.614], [5.591, 7.622, 20.938], [5.589, 10.345, 20.745], [4.228, 7.376, 17.58], [9.09, 7.621, 20.936], [7.342, 5.136, 22.699], [9.023, 4.763, 18.714], [7.344, 0.93, 19.132], [9.093, 10.345, 20.745], [0.34, 2.695, 22.749], [9.09, 3.843, 22.326], [9.139, 0.264, 18.458], [5.601, 0.104, 18.535], [3.839, 5.136, 22.7], [9.088, 2.371, 20.936], [1.632, 1.714, 11.064], [3.839, 7.944, 22.751], [7.34, 2.694, 22.755], [9.271, 7.666, 18.18], [0.37, 1.156, 19.154], [6.089, 9.446, 13.896], [9.092, 9.092, 22.328], [0.341, 7.944, 22.751], [0.341, 10.386, 22.702], [0.123, 9.17, 18.501], [1.988, 5.16, 18.48], [7.352, 3.873, 18.68], [5.405, 5.537, 17.049], [7.882, 6.514, 19.062], [2.065, 1.179, 17.115], [2.324, 6.245, 16.867], [0.339, 5.136, 22.7], [2.091, 3.842, 22.326], [4.5, 9.622, 15.023], [2.143, 3.274, 15.456], [4.388, 7.591, 15.461], [7.34, 10.385, 22.702], [3.79, 0.772, 19.118], [3.816, 6.106, 19.125], [9.092, 5.096, 20.742], [4.942, 0.247, 16.554], [2.091, 10.344, 20.745], [5.591, 5.096, 20.743], [5.591, 2.371, 20.939], [5.543, 8.661, 18.238], [5.591, 3.842, 22.326], [7.34, 6.507, 21.226], [2.0, 10.398, 12.636], [3.311, 3.682, 18.04], [4.57, 3.386, 15.026], [2.091, 2.37, 20.937], [8.198, 9.175, 17.644], [3.84, 2.695, 22.752], [3.84, 1.256, 21.228], [5.383, 4.263, 18.571], [7.341, 7.944, 22.753], [2.089, 5.096, 20.743], [2.091, 9.092, 22.327], [0.346, 3.876, 18.03], [2.866, 8.783, 17.833], [0.339, 6.506, 21.225], [5.591, 9.092, 22.328], [0.339, 1.256, 21.226], [2.09, 7.622, 20.935], [3.84, 10.386, 22.703], [5.439, 2.42, 17.754], [2.329, 9.317, 14.986], [0.523, 2.432, 16.579], [9.792, 3.771, 15.295], [7.339, 1.256, 21.228], [3.84, 6.507, 21.225], [1.937, 10.294, 18.644], [2.91, 7.775, 12.765], [0.2, 2.389, 12.199], [2.156, 7.069, 14.793], [5.52, 5.418, 14.839], [1.478, 8.542, 10.68], [0.235, 6.302, 19.101], [3.346, 4.724, 11.438], [3.201, 5.238, 13.856], [9.377, 2.019, 13.713], [5.578, 4.503, 12.324]]}, "structure_after_r2SCAN": {"cell_angstrom": [10.5, 10.5, 28.0], "elements": "O Si Si O O O Si O O O O Si O Si Si O Si Si O O O Si Si O O O O O O O O O Si O O O Si Si O O O Si O O O O Si O Si O Si O O O O Si O O Si Si O O Si Si O O Si O Si O O O Hf O O Hf O O Hf O O O Hf Hf Hf O O Hf O O Hf O O Hf O O O Hf O O O O O O Hf Hf O O O O O O O O O O O Hf Hf O O O O O O Hf Hf O O Hf O O Hf Hf Hf O O O O Hf O Hf Hf Hf O O Sm Sm O O Sm O Sm O", "tags": "1101111001111010111110111011011110010100000000110000011001111100100100001221221122211221221112221111111221112112122212211121221222112222211112211111111111", "positions_angstrom": [[1.152, 0.797, 14.601], [2.313, 8.455, 9.28], [0.545, 3.571, 8.846], [3.911, 0.625, 14.395], [1.911, 3.674, 10.146], [8.316, 4.709, 11.826], [4.6, 0.261, 9.366], [4.433, 6.752, 5.259], [5.133, 9.379, 5.755], [0.657, 8.256, 13.184], [4.82, 5.474, 9.531], [9.333, 5.438, 10.773], [8.537, 7.819, 13.155], [8.955, 9.348, 6.895], [7.86, 9.352, 13.255], [5.259, 4.156, 5.315], [9.606, 4.955, 15.265], [9.988, 7.137, 13.1], [8.119, 4.821, 14.728], [5.892, 0.361, 10.389], [9.91, 1.046, 16.63], [8.358, 6.497, 8.149], [3.476, 3.347, 14.051], [7.213, 2.223, 11.92], [9.76, 5.646, 16.767], [4.256, 7.725, 7.696], [8.703, 6.535, 9.736], [10.067, 4.394, 9.866], [6.817, 6.023, 8.073], [8.634, -0.224, 14.27], [10.419, 6.14, 14.37], [10.3, 6.272, 11.776], [7.326, 0.852, 10.946], [9.848, 2.943, 7.872], [9.446, 10.3, 8.109], [3.12, 2.827, 12.562], [4.066, 5.213, 5.693], [2.43, -0.007, 14.083], [5.896, 3.523, 7.725], [5.955, 1.586, 5.8], [10.474, 4.151, 5.582], [6.244, 3.152, 6.179], [1.408, 8.662, 7.932], [2.59, 8.597, 5.692], [10.284, 9.016, 5.97], [8.441, 7.936, 7.469], [6.975, 3.819, 11.552], [0.677, 1.887, 9.194], [6.064, 0.06, 6.413], [7.864, 3.404, 5.993], [1.165, 8.214, 6.399], [2.559, 4.74, 5.245], [1.379, 4.453, 7.748], [8.463, 1.27, 9.878], [3.541, 1.358, 9.824], [1.242, 4.994, 6.197], [0.971, 6.608, 6.228], [2.654, 6.791, 9.394], [1.904, 8.511, 12.121], [9.932, 0.712, 9.395], [7.896, 10.108, 11.807], [6.871, 3.943, 9.943], [9.262, 3.897, 6.657], [3.867, 6.323, 8.486], [3.646, 9.366, 9.484], [5.434, 0.229, 7.913], [4.122, 8.143, 6.098], [0.304, 0.135, 10.606], [6.134, 4.733, 8.786], [9.126, 5.378, 7.299], [7.634, 10.082, 6.256], [3.843, 5.244, 7.292], [4.406, 1.834, 16.358], [6.193, 7.163, 20.714], [6.191, 9.886, 20.521], [4.767, 6.965, 17.36], [9.692, 7.162, 20.713], [7.944, 4.676, 22.476], [9.595, 4.347, 18.493], [7.94, 0.533, 18.909], [9.695, 9.886, 20.521], [0.942, 2.236, 22.526], [9.692, 3.384, 22.102], [9.711, -0.128, 18.205], [6.188, -0.268, 18.28], [4.441, 4.677, 22.476], [9.69, 1.912, 20.713], [1.741, 1.716, 10.986], [4.441, 7.485, 22.528], [7.942, 2.235, 22.531], [9.8, 7.282, 18.142], [0.961, 0.765, 18.881], [6.297, 9.081, 13.634], [9.694, 8.633, 22.104], [0.943, 7.485, 22.527], [0.943, 9.927, 22.478], [0.717, 8.775, 18.278], [2.569, 4.716, 18.329], [7.943, 3.449, 18.443], [5.945, 5.202, 16.863], [8.385, 6.066, 18.914], [2.677, 0.788, 16.908], [2.866, 5.844, 16.764], [0.941, 4.677, 22.476], [2.693, 3.383, 22.102], [4.869, 9.282, 14.922], [2.608, 2.918, 15.36], [4.82, 7.232, 15.264], [7.942, 9.926, 22.478], [4.387, 0.337, 18.91], [4.395, 5.718, 18.933], [9.694, 4.636, 20.518], [5.499, -0.044, 16.333], [2.693, 9.885, 20.521], [6.193, 4.637, 20.52], [6.193, 1.912, 20.715], [6.05, 8.297, 17.982], [6.193, 3.383, 22.103], [7.942, 6.048, 21.002], [2.336, 10.1, 12.462], [3.901, 3.282, 17.858], [4.972, 3.109, 14.763], [2.693, 1.911, 20.713], [8.738, 8.762, 17.511], [4.442, 2.236, 22.528], [4.442, 0.796, 21.004], [5.979, 3.893, 18.343], [7.943, 7.484, 22.53], [2.691, 4.636, 20.519], [2.692, 8.632, 22.103], [0.922, 3.464, 17.936], [3.417, 8.46, 17.389], [0.941, 6.047, 21.001], [6.193, 8.633, 22.104], [0.941, 0.797, 21.003], [2.692, 7.163, 20.711], [4.442, 9.927, 22.479], [6.027, 2.078, 17.486], [2.766, 9.012, 14.727], [1.1, 2.026, 16.493], [10.341, 3.506, 15.303], [7.941, 0.797, 21.004], [4.442, 6.048, 21.002], [2.537, 9.887, 18.397], [2.899, 7.266, 12.437], [0.368, 2.316, 12.244], [2.39, 6.775, 14.782], [5.953, 5.217, 14.551], [1.417, 8.47, 10.604], [0.813, 5.899, 18.913], [3.286, 4.923, 11.435], [3.429, 4.986, 13.834], [9.623, 1.716, 13.838], [5.71, 4.496, 12.277]]}, "notes_on_the_results": {"known_limit": "Where our DFT code holds a lanthanide's 4f shell in the core, it uses pslibrary's PAW files with an added f projector. That projector was set by agreement with VASP, so a repeat in VASP isn't wholly independent. "}, "run_times": ["melt and quench of 2 cells with the learned potential PET-MAD, 64 runs (154 atoms): 2,962 to 6,970 s each on 4 vCPUs (AMD EPYC).", "r²SCAN relaxation in our DFT code, 128 runs (154 atoms): 125 to 928 s each on 16 vCPUs (AMD EPYC, Intel Xeon).", "HSE06 single point in our DFT code, 4 runs (154 atoms): 391 to 704 s each on 16 vCPUs (AMD EPYC, Intel Xeon)."]}